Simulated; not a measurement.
{"formula": "BP", "space_group": "F-43m", "property": "the electronic and static permittivities, Born charges and optical vibrations at Γ", "method": {"name": "the dielectric response, starting from the crystal as relaxed in r²SCAN+D3", "program": "our DFT code", "run_in": "r²SCAN+D3", "as_run": ["Our DFT code calculated the response to a field and the vibrations at Γ by perturbation theory in r²SCAN+D3, for the relaxed crystal. The k-mesh may be coarse for the vibrations. It wasn't refined further, since a small error in their forces would change the static permittivity by under 4%."], "by_quantity": ["birefringence: r²SCAN+D3, of the electrons alone, at long wavelengths; in size", "refractive index: r²SCAN+D3, of the electrons alone, at long wavelengths"], "in_general": "Perturbation theory gives the electronic permittivity and, except in most magnets, the Born charges. Where it can't take the ground state's functional, another stands in. Harmonic vibrations give the ions' part. Against measurements, r²SCAN's electronic permittivity was typically 5% off (HSE06's 2%), at worst 31% high or 66% low, and the top frequency 3%. Across 120 crystals, r²SCAN's static permittivity was typically 4% off below 20, and 21% above. Our DFT code gives the electrons' response and force constants. A repeat uses VASP. Our own scripts take slopes where runs give only forces or Berry phases, impose symmetry and sum rules, find the modes, and apply Gonze and Lee's formulas."}, "caution": "Some of these results are doubtful; see the notes after them.", "values": {"electronic_permittivity": 8.74, "static_permittivity": 8.8, "refractive_index": 2.956, "birefringence": 0, "lowest_optical_vibration_at_Γ_in_cm⁻¹": 829, "highest_vibration_at_Γ_without_the_longitudinal_shift_in_cm⁻¹": 829, "highest_vibration_at_Γ_with_the_longitudinal_shift_in_cm⁻¹": 834}, "structure": {"cell": {"a": 4.518}, "sites": [["B", "4a", 0, 0, 0], ["P", "4c", 0.25, 0.25, 0.25]], "relaxed_in": "r²SCAN+D3", "starting_structure": "a measured one from the Crystallography Open Database"}, "notes_on_the_results": {"notes": ["Our DFT code calculated the response to a field and the vibrations at Γ by perturbation theory in r²SCAN+D3, for the relaxed crystal. The k-mesh may be coarse for the vibrations. It wasn't refined further, since a small error in their forces would change the static permittivity by under 4%.", "Electronic permittivity ε∞, with the ions held: 8.74. Well below the gap and above the vibrations, the mean gives a refractive index of 2.956.", "Born charges in e, as means over directions: B −0.50, P +0.50.", "Static permittivity, with the ions free and the cell held: 8.83. The ions' part comes from the vibration at 829 cm⁻¹, whose kinetic energy is 74% B and 26% P.", "Optical vibrations at Γ, without the longitudinal shift, in cm⁻¹: 829* (×3). Those marked * are infrared-active. With the field that a long polar wave brings, the highest frequency in any direction is 834 cm⁻¹."]}, "run_times": {"this_calculation": ["Our DFT code, r²SCAN+D3 DFPT Γ-point phonons, permittivity and Born charges with their ground state (2 atoms, 7×7×7 k-mesh, 8×8×8 k-mesh for the field's response in a reduced basis): 10 s on 4 vCPUs (Intel Xeon)."]}}